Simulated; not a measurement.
{"formula": "AgZn3", "space_group": "Pmmn", "property": "relaxed structure and formation energy", "method": {"name": "r²SCAN", "program": "dft", "known_error": "On alloys and other crystals with few anions or none in our tests, it missed measured formation enthalpies by 0.05 eV per atom and volumes by 1.5% on average. Its competing phases and elements may have used any of our builds. Put on one zero, their energies agreed within 0.13 meV per atom in nine of ten, but about one magnetic run in fifty ended in another state."}, "notes": ["A learned potential took the relaxation's first steps, and DFT finished it. No distortion of lower symmetry was looked for, except any that an order of spins or orbitals brings, so the crystal may be unstable against one.", "The hull is built from a list of measured and predicted phases of these elements, in the same method. Most of those were relaxed by a learned potential and then loosely by DFT, which in a few left the potential's cell as it was.", "In our tests the cohesive energies of 22 transition metals missed by 0.4 eV per atom on average, and a compound carries its elements' errors in proportion.", "The states at the Fermi level are averaged over about 0.1 eV.", "A label such as Zn1 counts that element's sites, in the structure's order.", "The formation energy is relative to fcc Ag and hcp Zn."], "values": {"formation_energy_eV_per_atom": -0.039, "energy_above_hull_meV_per_atom": 1, "cohesive_energy_eV_per_atom": 1.86, "band_gap_eV": 0.0, "states_at_fermi_level_per_eV_per_atom": 0.21, "unenhanced_sommerfeld_coefficient_mJ_per_K2_per_mol_of_atoms": 0.5, "density_g_per_cm3": 8.54, "volume_Å3_per_atom": 14.78, "magnetic_order": "none", "dimensions_of_bonding": 3, "is_polar": false, "nearest_neighbours_Å": {"Zn–Zn": 2.69, "Ag–Zn": 2.73}, "neighbours": {"Ag": "12 Zn at 2.73 to 2.81 Å [anticuboctahedron]", "Zn1": "8 Zn (4 at 2.70, 2 at 2.72 and 2 at 2.88 Å) and 4 Ag (2 at 2.73 and 2 at 2.79 Å) [anticuboctahedron]", "Zn2": "8 Zn at 2.69 to 2.88 Å and 4 Ag (2 at 2.75, 1 at 2.77 and 1 at 2.81 Å) [anticuboctahedron]"}, "shortest_distances_of_other_pairs_Å": {"Ag–Ag": 3.86}, "lowest_mixture_of_other_formulas": [{"formula": "AgZn2", "space_group": "Fd-3m", "share_of_atoms": 0.5, "formation_energy_eV_per_atom": -0.048, "structure_is_by_analogy": true}, {"formula": "AgZn5", "space_group": "P-62m", "share_of_atoms": 0.5, "formation_energy_eV_per_atom": -0.032, "structure_is_from": "OQMD"}], "energy_above_that_mixture_meV_per_atom": 1}, "measured": ["Measured on Ag0.25Zn0.75 (alloy, P63/mmc): band gap 0 eV (a metal, no gap).", "Measured on AgZn3 (P63/mmc): formation enthalpy -21.8 kJ/mol (298 K)."], "structure": {"origin_choice": 2, "cell": {"a": 4.383, "b": 5.573, "c": 4.842}, "sites": [["Ag", "2a", 0.25, 0.25, 0.1569], ["Zn", "2b", 0.25, 0.75, 0.1801], ["Zn", "4e", 0.25, 0.0018, 0.6617]], "relaxed_in": "r²SCAN", "before_relaxation": {"source": "a calculated one from the Open Quantum Materials Database", "space_group": "Pmmn", "origin_choice": 2, "cell": {"a": 4.424, "b": 5.655, "c": 4.907}, "sites": [["Ag", "2a", 0.25, 0.25, 0.159], ["Zn", "2b", 0.25, 0.75, 0.1773], ["Zn", "4e", 0.25, 0.0019, 0.6625]]}}, "notes_on_the_results": {"notes": ["Another structure of this formula, one from the Materials Project in space group P6_3/mmc, lies 5 meV per atom above the crystal, which counts as a tie, and has nearly the same volume.", "No lower state came from starting with parallel spins."]}, "run_times": {"relaxation_and_ground_state": ["The learned potential PET-MAD, first guess at the structure, which DFT may not use (8 atoms): 14 s on 4 vCPUs (AMD EPYC).", "r²SCAN single point, 5 runs (8 atoms): from 7 s (72 k-points, spin-polarised) to 13 s (280 k-points, spin-polarised, light settings) on 4 vCPUs, summing to 47 s.", "r²SCAN relaxation, 2 runs (8 atoms): 9 s (336 k-points, 6 steps) and 12 s (756 k-points, 5 steps) on 16 vCPUs.", "r²SCAN single point with band energies (8 atoms, 360 k-points, bands at 320 k-points): 7 s on 16 vCPUs (Intel Xeon).", "Together these used 12 vCPU-minutes."]}}